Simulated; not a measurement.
{"formula": "Sc3GaO6", "space_group": "R-3", "property": "point defect", "of": {"defect": "interstitial H"}, "method": {"name": "r²SCAN supercell at one k-point, searched from several starting structures in PBEsol, corrected for its size, and set against HSE06's band edges", "program": "VASP 6.6.1, with our DFT code for the band edges and the permittivity, and pydefect 0.10.1 for the correction", "known_error": "Hydrogen's levels were 0.07 eV from measured ones on average in eight semiconductors, though in wide gaps it came out deep where a shallow state is also seen; formation energies were 0.5 eV off for Schottky and Frenkel pairs, nearly all in halides, and a like calculation of neutral oxygen vacancies was 0.8 eV off."}, "notes": ["Charges from +1 to −1 were calculated, in a supercell of 80 atoms whose images lie 10.2 Å apart. There, at one mean-value k-point, away from Γ, VASP relaxed twelve defect structures with PBEsol, and then, with r²SCAN, the best at each charge that the defect held. A relaxation stops, often at its first step in the second functional, once it is predicted to gain under 4 meV more in the first or 8 meV in the second, and that gain is counted. One that runs out of steps may have up to 50 meV left. The size correction (after Kumagai and Oba) uses a static permittivity of 12.9 to 14.4 by axis.", "Only its likeliest places were calculated, so a lower one may have been missed. Only the nearest neighbours are listed, so longer bonds may be left out. HSE06 often makes so wide a gap too narrow, by a few tenths of an eV or, in the widest, by over 2 eV, so levels may lie further from one edge or both than is given, and one just inside the true gap may be missed. The edges' error also passes into the formation energies of charged states, and of those with a shallow or localised carrier.", "The remaining notes are on the crystal's structure and ground state.", "The gap in r²SCAN is typically 20 to 30% too narrow, by our tests."], "caution": "The crystal's structure or ground state is in some doubt; see the notes after the results.", "structure": {"cell": {"a": 8.773, "c": 10.228}, "sites": [["Sc", "18f", 0.0421, 0.2673, 0.2057], ["Ga", "3a", 0, 0, 0], ["Ga", "3b", 0, 0, 0.5], ["O", "18f", 0.0253, 0.2077, 0.4006], ["O", "18f", 0.0272, 0.1867, 0.8791]], "relaxed_in": "r²SCAN", "starting_structure": "a calculated one from the Alexandria database"}, "values": {"host_band_gap_eV": 6.26, "stable_charges": [1, -1], "transition_levels": [{"charges": "+1/-1", "above_valence_band_eV": 4.0, "below_conduction_band_eV": 2.26}], "formation_energy_with_fermi_level_at_valence_band_top_eV": {"+1": -1.77, "-1": 6.22}, "formation_energy_with_fermi_level_in_mid_gap_eV": 1.36, "growth_for_these_energies": {"favours_the_defect": "most", "chemical_potentials_from_elements_at_0_K_eV": {"H": -0.71}, "in_equilibrium_with": ["H₂ gas at 1000 K and 1 bar"]}}, "ground_state": {"method": "r²SCAN", "program": "our DFT code", "energy_above_hull_meV_per_atom": 11, "magnetic_order": "none"}, "notes_on_the_results": {"notes": ["Aligned by the mean electrostatic potential, HSE06's valence-band top lies 0.72 eV below r²SCAN's, and its conduction-band bottom 0.58 eV above r²SCAN's, whose gap is 4.96 eV with the supercell's settings. Unless it is said below, a deep level stays put while those edges move, so its depth changes by that edge's shift.", "The level (+1/−1) takes more than one electron at once (negative U), and there the charge 0 lies 1.20 eV higher.", "At a charge of +1, it has 1 O at 0.99 Å. At a charge of −1, it has 3 Sc at 2.06 Å, 6 O at 2.32 Å and 1 Ga at 2.47 Å.", "With the Fermi level at the valence-band top, the formation energy is 3.43 eV at a charge of 0. By these runs that charge is never stable.", "H₂ is taken as no richer than at 1000 K and 1 bar, and all else is at 0 K. Steam and hydrogen's other gaseous compounds are counted only as solids at 0 K, so in a crystal that hydrogen reduces easily the true formation energy is higher. With the Fermi level less than 1.77 eV above the valence-band top, or less than 0.04 eV below the conduction-band bottom, its energy is below zero, so it would form until it had pushed the Fermi level back.", "The remaining notes are on the crystal's structure and ground state.", "Learned potentials relaxed some other structures of this formula and put them higher, and DFT didn't calculate them, so one may still be lower."]}, "run_times": {"this_property": ["Our DFT code, r²SCAN single point (20 atoms, 54 k-points): 9 s on 4 vCPUs (Intel Xeon Platinum 8259CL).", "Our DFT code, HSE06 single point with band energies (20 atoms, 3×3×3 k-mesh, bands at 4 k-points): 95 s on 16 vCPUs (Intel Xeon).", "Our DFT code, r²SCAN single point with band energies (20 atoms, 81 k-points, bands at 4 k-points): 8 s on 4 vCPUs (Intel Xeon 6975P-C).", "Our DFT code, r²SCAN DFPT Γ-point phonons, permittivity and Born charges with their ground state (20 atoms, 54 k-points, further k-points of its own for the field's response): 75 s on 4 vCPUs (AMD EPYC 9R45).", "pydefect, finite-size charge corrections, 12 runs: 2 to 3 s each on 4 vCPUs, summing to 27 s.", "Its runs, timed or not, include those on the perfect crystal, and any on an element, but not those behind its hull of competing phases."]}}